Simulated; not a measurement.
{"formula": "LiAgF4", "space_group": "C2/c", "property": "refractive index and optical absorption", "method": {"name": "r²SCAN by independent particles, moved to HSE06's gap, without excitons, local fields, phonons or spin–orbit coupling", "program": "dft", "known_error": "In our tests on 54 crystals with direct gaps over 1.2 eV, it missed the refractive index measured below the gap by 3% on average, while Abbe numbers were about a quarter too high, and absorption near the edge was often only half the measured."}, "notes": ["If this gap lies between the filled and the empty d levels of Ag, excitations within that shell can absorb light far below it.", "The onsets share the error of HSE06's gap. In our one test on a compound with trivalent Cu, Ag or Au, the mixed-valent AgO, HSE06's gap was a few tenths of an eV narrower than the measured one, though it often overstates other metals' gaps between d levels.", "The remaining notes are on the crystal's structure and ground state.", "In our tests on oxides and fluorides of Cu or Ag that is beyond divalent, the gap in r²SCAN was typically 45 to 65% narrower than HSE06's, which may itself be too wide."], "structure": {"cell": {"a": 10.861, "b": 5.887, "c": 4.871, "beta": 112.76}, "sites": [["Li", "4e", 0, 0.1692, 0.25], ["Ag", "4c", 0.25, 0.25, 0], ["F", "8f", 0.1087, 0.1034, 0.6751], ["F", "8f", 0.1304, 0.3655, 0.1731]], "relaxed_in": "r²SCAN", "starting_structure": "a calculated one from the Materials Project"}, "values": {"refractive_index_at_long_wavelengths": 1.75, "electronic_permittivity": 3.05, "refractive_index_at_589_nm": 1.8, "refractive_index_at_589_nm_by_polarisation": {"along b": 1.64, "nearly perpendicular to the ab plane": 1.83, "at 3° from a": 1.92}, "birefringence_at_long_wavelengths": 0.255, "birefringence_at_589_nm": 0.289, "abbe_number": 18, "onset_of_direct_absorption_at_1_per_μm_eV": 3.63, "onset_above_band_gap_eV": 0.24, "onset_of_direct_absorption_at_10_per_μm_eV": 4.26, "direct_absorption_at_589_nm_per_μm": 0, "efficiency_of_an_ideal_solar_cell_0.5_μm_thick_by_direct_absorption_percent": 0.7}, "ground_state": {"method": "r²SCAN", "program": "dft", "energy_above_hull_meV_per_atom": 0, "magnetic_order": "none"}, "notes_on_the_results": {"notes": ["Every transition is moved up by 1.66 eV, which makes the least direct gap 3.52 eV, as in HSE06. The band gap in HSE06 is 3.40 eV, and without phonons nothing is absorbed between the two.", "The transition across r²SCAN's least direct gap, at Γ, is forbidden or nearly so: its Kane energy 2|p|²/m is under 0.01 eV. The first transition at that point whose mean Kane energy is 1 eV or more lies 2.19 eV higher.", "Some polarisation reaches 1 per μm at 3.61 eV, and at 3.73 eV all of them do, a spread of 0.12 eV. The first polarisation lies perpendicular to the bc plane and the last along b, 90° apart.", "Up to 11 eV, the mean ε₂, smoothed by 0.1 eV, has peaks of 2.4 at 5.2 eV and 8.7 at 6.2 eV.", "In hindsight, the test on AgO probably shows no error of HSE06's."]}, "run_times": {"this_property": ["HSE06 single point with band energies (12 atoms, 64 k-points, bands at 2 k-points): 14 s on 16 vCPUs (AMD EPYC).", "r²SCAN single point with independent-particle optics (12 atoms, 128 k-points, 84 bands, k·p interpolation between the k-points): 39 s on 4 vCPUs (AMD EPYC).", "r²SCAN single point with independent-particle optics (12 atoms, 128 k-points, 1 k-point for the optics, 17 empty bands): 13 s on 4 vCPUs (AMD EPYC).", "Together these used 7.2 vCPU-minutes."]}}